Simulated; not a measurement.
{"series": "Exchange of OMe in Ti(OMe)3Z with H2O, in the gas", "what_changes": "the ligand Z, which stays", "about": "These values are gathered from the members' own records, and the series may have further members that aren't given here. A pair of members is compared in the methods that have both. The methods disagree on it if two put it in opposite orders, each by more than any stated margin, and it's otherwise too close to tell if one is within that margin. Signs are counted likewise. A percentage is null where the mean size is within the margin. Agreement between methods doesn't show that they're right.", "quantities": [{"quantity": "the reaction's enthalpy at 298 K, in kJ/mol", "methods_and_checks": ["Single points, in Gaussian bases, on PBE0-D3(BJ) structures, with shared vibrational and spin–orbit terms. CCSD(T) is in a triple-zeta basis, with MP2's correction to quadruple zeta. A member may never have been made. The check that follows covers only the members that are marked as within it. On 30 measured exchange enthalpies (nearly all the mean, per ligand, of replacing all of a centre's halides, methyls or hydrides with HF or water), ωB97M-V is off by a mean of 5 kJ/mol (11%), and passes the marks that were set beforehand."], "members": [{"member": "TiCp(OMe)3 (Z = Cp)", "ωB97M-V": 9.2, "PBE0-D3(BJ)": 12.1, "r²SCAN-D4": 12.6, "ωB97M(2)": 11.8, "CCSD(T)": 13.3}, {"member": "Ti(C5Me5)(OMe)3 (Z = C5Me5, pentamethylcyclopentadienyl)", "ωB97M-V": 8.9, "PBE0-D3(BJ)": 10.4, "r²SCAN-D4": 10.7, "ωB97M(2)": 11.4, "CCSD(T)": 13.2}, {"member": "Ti(OMe)4 (Z = OMe, methoxo)", "ωB97M-V": 8.9, "PBE0-D3(BJ)": 11.2, "r²SCAN-D4": 11.6, "ωB97M(2)": 11.7, "CCSD(T)": 13.1}], "agreement": {"margin": 4.0, "all methods": {"on_each_member's_sign": {"agree": 3, "disagree": 0}, "on_each_pair's_order": {"agree": 0, "disagree": 0, "too_close_to_tell": 3}}, "PBE0-D3(BJ) against ωB97M-V": {"on_each_member's_sign": {"agree": 3, "disagree": 0}, "on_each_pair's_order": {"agree": 0, "disagree": 0, "too_close_to_tell": 3}, "mean_difference": 2.23, "mean_absolute_difference_as_percent_of_the_mean_size": 24.8, "mean_absolute_difference_in_changes_between_members_as_percent_of_their_mean_size": null}, "r²SCAN-D4 against ωB97M-V": {"on_each_member's_sign": {"agree": 3, "disagree": 0}, "on_each_pair's_order": {"agree": 0, "disagree": 0, "too_close_to_tell": 3}, "mean_difference": 2.63, "mean_absolute_difference_as_percent_of_the_mean_size": 29.3, "mean_absolute_difference_in_changes_between_members_as_percent_of_their_mean_size": null}, "ωB97M(2) against ωB97M-V": {"on_each_member's_sign": {"agree": 3, "disagree": 0}, "on_each_pair's_order": {"agree": 0, "disagree": 0, "too_close_to_tell": 3}, "mean_difference": 2.63, "mean_absolute_difference_as_percent_of_the_mean_size": 29.3, "mean_absolute_difference_in_changes_between_members_as_percent_of_their_mean_size": null}, "CCSD(T) against ωB97M-V": {"on_each_member's_sign": {"agree": 3, "disagree": 0}, "on_each_pair's_order": {"agree": 0, "disagree": 0, "too_close_to_tell": 3}, "mean_difference": 4.2, "mean_absolute_difference_as_percent_of_the_mean_size": 46.7, "mean_absolute_difference_in_changes_between_members_as_percent_of_their_mean_size": null}}}, {"quantity": "the saddle point's enthalpy over the separate reactants at 298 K, in kJ/mol", "methods_and_checks": ["Single points, in Gaussian bases, on PBE0-D3(BJ) structures, with shared vibrational and spin–orbit terms. CCSD(T) is in a triple-zeta basis, with MP2's correction to quadruple zeta. A member may never have been made. The check that follows covers only the members that are marked as within it. A check on 9 measured activation energies (of β-hydride elimination from alkyls of B, Al and Ga, and of the decay of SiH4, Si2H6 and GeH4) missed its marks, as only 5 gave a saddle in PBE0. With ωB97M-V added for such saddles, 9 of the same cases give one, and ωB97M-V is off by a mean of 10 kJ/mol (6.3%), and most on Si2H6, whose saddle lies under its products. Its changes between like molecules are 83% off, and too few are clear for a verdict. Any complex of the two reactants isn't calculated here. Where a Lewis acid meets a base such as NH3 or H2O, the barrier from their complex can be higher by 100 kJ/mol or more."], "members": [{"member": "TiCp(OMe)3 (Z = Cp)", "ωB97M-V": 26.3, "PBE0-D3(BJ)": 26.1, "r²SCAN-D4": 16.6, "ωB97M(2)": 25.9, "CCSD(T)": 24.5}, {"member": "Ti(C5Me5)(OMe)3 (Z = C5Me5, pentamethylcyclopentadienyl)", "ωB97M-V": 15.4, "PBE0-D3(BJ)": 16.4, "r²SCAN-D4": 5.6, "ωB97M(2)": 15.4}, {"member": "Ti(OMe)4 (Z = OMe, methoxo)", "note": "In enthalpy the saddle lies below the separate products, so parting those takes more than this barrier.", "ωB97M-V": 8.6, "PBE0-D3(BJ)": 6.3, "r²SCAN-D4": -3.5, "ωB97M(2)": 7.9, "CCSD(T)": 5.7}], "agreement": {"margin": 4.0, "all methods": {"on_each_member's_sign": {"agree": 2, "disagree": 0, "too_close_to_tell": 1}, "on_each_pair's_order": {"agree": 3, "disagree": 0}}, "PBE0-D3(BJ) against ωB97M-V": {"on_each_member's_sign": {"agree": 3, "disagree": 0}, "on_each_pair's_order": {"agree": 3, "disagree": 0}, "mean_difference": -0.5, "mean_absolute_difference_as_percent_of_the_mean_size": 7.0, "mean_absolute_difference_in_changes_between_members_as_percent_of_their_mean_size": 18.6}, "r²SCAN-D4 against ωB97M-V": {"on_each_member's_sign": {"agree": 2, "disagree": 0, "too_close_to_tell": 1}, "on_each_pair's_order": {"agree": 3, "disagree": 0}, "mean_difference": -10.5, "mean_absolute_difference_as_percent_of_the_mean_size": 62.8, "mean_absolute_difference_in_changes_between_members_as_percent_of_their_mean_size": 13.6}, "ωB97M(2) against ωB97M-V": {"on_each_member's_sign": {"agree": 3, "disagree": 0}, "on_each_pair's_order": {"agree": 3, "disagree": 0}, "mean_difference": -0.367, "mean_absolute_difference_as_percent_of_the_mean_size": 2.2, "mean_absolute_difference_in_changes_between_members_as_percent_of_their_mean_size": 4.0}, "CCSD(T) against ωB97M-V": {"on_each_member's_sign": {"agree": 2, "disagree": 0}, "on_each_pair's_order": {"agree": 1, "disagree": 0}, "mean_difference": -2.35, "mean_absolute_difference_as_percent_of_the_mean_size": 13.5, "mean_absolute_difference_in_changes_between_members_as_percent_of_their_mean_size": 6.2}}}]}